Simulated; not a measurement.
{"formula": "ZnF2", "space_group": "P4_2/mnm", "property": "relaxed structure and ground state", "method": {"name": "RPBE", "program": "dft", "in_general": "The crystal is relaxed with density functional theory in a plane-wave PAW code, using RPBE, a GGA functional, with spin. DFT starts from a learned potential's guess (PET-MAD or PET-OMat) where that lies near the starting structure, and from the starting structure too where the guess goes far. A few collinear magnetic orders are tried wherever a moment survives, and the relaxation keeps the starting symmetry unless such an order lowers it. All this is at 0 K, for perfectly ordered crystals, without zero-point energy, spin–orbit coupling, a Hubbard U or long-range dispersion forces."}, "values": {"volume_Å3_per_atom": 12.82, "density_g_per_cm3": 4.46, "formation_energy_eV_per_atom": -2.208, "band_gap_eV": 3.64, "least_direct_gap_eV": 3.71, "magnetic_order": "none"}, "structure": {"cell": {"a": 4.898, "c": 3.206}, "sites": [["Zn", "2a", 0, 0, 0], ["F", "4f", 0.3058, 0.3058, 0]], "relaxed_in": "RPBE", "starting_structure": "a measured one from the Crystallography Open Database", "before_relaxation": {"space_group": "P4_2/mnm", "cell": {"a": 4.704, "c": 3.134}, "sites": [["Zn", "2a", 0, 0, 0], ["F", "4f", 0.3035, 0.3035, 0]]}}, "measured": ["Measured at 293 K: a = 4.704 Å and c = 3.134 Å (O'Toole and Streltsov, Acta Crystallographica B, 2001; COD 2103615). The relaxed volume is 10.9% larger. In the measured cell, the relaxed fractional coordinates put every atom within 0.02 Å of its measured place."], "notes_on_the_results": {"notes": ["Relaxed ZnF₂: space group P4_2/mnm, 6 atoms in the primitive cell, 12.82 Å³ per atom, 4.46 g/cm³", "Neighbours: Zn has 6 F (4 at 2.09 and 2 at 2.12 Å) [ZnF₆ octahedron, angles 80 to 100°]. F has 3 Zn (2 at 2.09 and 1 at 2.12 Å). The shortest Zn–Zn distance is 3.21 Å.", "Formation energy: −2.208 eV per atom, from hcp Zn (space group P6_3/mmc) and F₂ molecules.", "Magnetism: no moments survive from a start with parallel spins.", "Band gap (RPBE): 3.64 eV, indirect, from R to Γ. The least direct gap is 3.71 eV, at Γ."]}, "run_times": {"this_calculation": ["RPBE single point, 2 runs (6 atoms): 2 s (504 k-points) and 3 s (128 k-points, spin-polarised) on 4 vCPUs (Intel Xeon).", "RPBE relaxation (6 atoms, 128 k-points, 9 steps): 8 s on 4 vCPUs (Intel Xeon).", "RPBE single point with band energies, 2 runs (6 atoms, 175 k-points): 4 s (bands at 17 k-points) and 5 s (bands at 94 k-points) on 4 vCPUs (Intel Xeon).", "Together these used 88 vCPU-seconds."]}}